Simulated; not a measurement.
{"formula": "SrMo2O2(P2O7)2", "space_group": "P2_1/c", "property": "orbital make-up of the electronic states", "method": {"name": "r²SCAN+U (U = 2.7 eV on Mo), with Löwdin's projections of the states", "program": "our DFT code", "known_error": "In our tests on eleven compounds of Cr to Ni, VASP's U, which acts on other orbitals than our DFT code's, gave the d states 1 to 9 points more of the valence edge, in one made the lowest empty state another band's, and moved the d states' centre up by up to 0.4 eV and the anion's p down by up to 0.6 in the five where those were compared, while another choice of orbitals often changes a share by 10 to 60% of itself."}, "notes": ["Our DFT code projects the states on free atoms' orbitals, made orthogonal by Löwdin's method, and our own script averages over energy, so counts and shares are approximate.", "A shell's centre is the mean energy of the middle 80% of its filled states, over all its element's atoms, and its marks are the means around their 10% and 90% points. Its count includes its share of the bonds, so a formally empty shell has one too.", "What a shell has below the lowest energy that is counted, as in the 2s bands of N, O and F, is left out, so its count can be short.", "Energies are from the valence-band top, and states are counted down to −12 eV. A shell may have gaps between its marks, so its centre is a mean and needn't be a level. Weight in a distant band can pull a mark far out, and the centre too.", "The U lowers the filled states of the shell that it acts on and raises the empty ones, so these figures depend on its size.", "The shares of the highest filled and the lowest empty state are means over any states that are degenerate with them. Those within 0.3 eV can differ, since a flatter band nearby can outweigh that state.", "The rest of the states lies in shells that aren't named, such as most elements' outer s, or in no orbital, as between the atoms. Most metals' empty p shells aren't projected on, so their neighbours' counts and shares take in part of that weight.", "The empty d shell of Sr is projected on for the shares, and not for the counts.", "The d shell of Sr is wide enough to take in part of the neighbours' states, so its weight in the filled states can be too high.", "The remaining notes are on the crystal's structure and ground state.", "The gap in r²SCAN+U may be too narrow, but a U on Mo or W can also open a gap in a crystal that is really a metal.", "r²SCAN+U can choose the wrong magnetic order, or give one to a crystal that really has none.", "A U can give moments to a compound with one d electron that really has none, as it does the metal SrVO₃, and VO₂, whose ions really pair."], "caution": "The crystal's structure or ground state is in some doubt; see the notes after the results.", "values": {"filled_shells": {"Mo 4d": {"electrons_per_atom": 3.5, "centre_eV": -4.48, "lower_mark_eV": -7.6, "upper_mark_eV": -0.5}, "P 3p": {"electrons_per_atom": 1.1, "centre_eV": -6.07, "lower_mark_eV": -8.9, "upper_mark_eV": -2.7}, "O 2p": {"electrons_per_atom": 5.0, "centre_eV": -3.7, "lower_mark_eV": -7.4, "upper_mark_eV": -1.3}}, "shares_within_0.3_eV_of_the_valence_band_top_percent": {"O 2p": 49, "Mo 4d": 46, "P 3p": 2, "the rest": 3}, "shares_within_0.3_eV_of_the_conduction_band_bottom_percent": {"Mo 4d": 60, "O 2p": 33, "Sr 4d": 1, "P 3p": 1, "the rest": 5}, "shares_of_the_highest_filled_state_percent": {"O 2p": 50, "Mo 4d": 46, "P 3p": 1, "the rest": 3}, "shares_of_the_lowest_empty_state_percent": {"Mo 4d": 60, "O 2p": 32, "Sr 4d": 2, "P 3p": 1, "the rest": 5}}, "structure": {"cell": {"a": 7.956, "b": 7.76, "c": 12.309, "beta": 129.27}, "sites": [["Sr", "2a", 0, 0, 0], ["Mo", "4e", 0.3909, 0.2187, 0.8373], ["P", "4e", 0.038, 0.615, 0.2138], ["P", "4e", 0.3456, 0.0981, 0.5638], ["O", "4e", 0.0823, 0.1506, 0.2284], ["O", "4e", 0.0988, 0.7308, 0.6743], ["O", "4e", 0.1372, 0.0048, 0.4312], ["O", "4e", 0.2206, 0.0124, 0.8118], ["O", "4e", 0.2773, 0.2046, 0.6349], ["O", "4e", 0.369, 0.6214, 0.585], ["O", "4e", 0.4289, 0.2202, 0.5106], ["O", "4e", 0.4953, 0.0406, 0.3385]], "relaxed_in": "r²SCAN+U (U = 2.7 eV on Mo)", "starting_structure": "a calculated one from the Materials Project"}, "ground_state": {"method": "r²SCAN+U", "program": "our DFT code", "energy_above_hull_meV_per_atom": 0, "magnetic_order": "antiferromagnetic"}, "notes_on_the_results": {"notes": ["The remaining notes are on the crystal's structure and ground state.", "The electrons with a U may settle in several states, and this is the lowest that a search found in this cell."]}, "run_times": {"this_property": ["Our DFT code, r²SCAN+U single point with density of states, 2 runs (46 atoms, 48 k-points, 294-point k-mesh for the density of states, spin-polarised): 11 to 12 min each on 16 vCPUs (AMD EPYC).", "Of these, the runs added for the analysis of the shells (methods run: r²SCAN+U) used 3.0 vCPU-hours.", "Of these, the runs added for the analysis of the band edges (methods run: r²SCAN+U) used 3.2 vCPU-hours.", "A calculation may also rest on runs that weren't added for it."]}}